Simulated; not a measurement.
{"formula": "Ti3Ni4Bi2Sb2", "space_group": "I-42m", "property": "electric field gradients and quadrupole couplings", "method": {"name": "r²SCAN", "program": "our DFT code", "known_error": "In our tests on 74 crystals, 83 quadrupole couplings of various elements lay typically 10% from the measured ones, and within 25% four times in five, though small ones can be far off."}, "notes": ["The gradients are for atoms at rest. Vzz is the tensor's principal value of largest size. A coupling is the size of eQVzz/h, for the isotope's tabulated quadrupole moment Q (Stone, IAEA, INDC(NDS)-0833, 2021, and for Bi arXiv:2503.19488). A site's number counts its element's sites in the structure's order. The gradients are calculated with harder PAW data than usual, which can change the gradients at elements other than Bi by about a tenth.", "Spin–orbit coupling is left out, which can move the gradients at and beside Bi and Sb. In our tests it moved some heavy elements' by next to nothing, and Bi's in Bi₂Se₃ by over half.", "The gradient at Ni is less sure than the known error says. In our repeats of gradients over 0.3 × 10²¹ V/m² that passed our other checks, our DFT code's and VASP's sizes differed by over a quarter at 17 of 48 sites of Ni and 12 of 44 of Ir, against 4% of all others."], "caution": "The crystal's structure or ground state is in some doubt; see the notes after the results.", "values": {"sites": {"Ti1": {"Vzz_1e21_V_per_m2": -1.11, "asymmetry": 0.0, "isotope": "49Ti", "quadrupole_coupling_size_MHz": 6.65, "highest_NQR_line_MHz": 1.42}, "Ti2": {"Vzz_1e21_V_per_m2": 0.64, "asymmetry": 0.0, "isotope": "49Ti", "quadrupole_coupling_size_MHz": 3.81, "highest_NQR_line_MHz": 0.817}, "Ni": {"Vzz_1e21_V_per_m2": -3.57, "asymmetry": 0.37, "isotope": "61Ni", "quadrupole_coupling_size_MHz": 14.0, "highest_NQR_line_MHz": 7.14}, "Bi": {"Vzz_1e21_V_per_m2": 22.6, "asymmetry": 0.06, "Vzz_axis": "at right angles to c", "isotope": "209Bi", "quadrupole_coupling_size_MHz": 231, "highest_NQR_line_MHz": 38.4}, "Sb": {"Vzz_1e21_V_per_m2": -6.53, "asymmetry": 0.74, "isotope": "121Sb", "quadrupole_coupling_size_MHz": 85.8, "highest_NQR_line_MHz": 23.7}}}, "structure": {"cell": {"a": 5.929, "c": 11.845}, "sites": [["Ti", "2a", 0, 0, 0], ["Ti", "4d", 0, 0.5, 0.25], ["Ni", "8i", 0.2351, 0.2351, 0.134], ["Bi", "4c", 0, 0.5, 0], ["Sb", "4e", 0, 0, 0.2635]], "relaxed_in": "r²SCAN", "starting_structure": "a calculated one from the Open Quantum Materials Database"}, "ground_state": {"method": "r²SCAN", "program": "our DFT code", "energy_above_hull_meV_per_atom": 0, "magnetic_order": "none"}, "notes_on_the_results": {"notes": ["Among the atoms of Bi, Vzz lies along 2 different directions.", "By Löwdin's projections, Bi's p orbital along the axis of Vzz holds 1.22 electrons, and the two across it 1.29 each on average. These counts move charge from anions to cations, so they compare only between sites with like neighbours, and to about 0.03 electron. In our tests an imbalance of under 0.2 electron followed the gradient poorly.", "The remaining notes are on the crystal's structure and ground state.", "Without spin–orbit coupling, a narrow gap in r²SCAN of a compound of Sb, Te, Hg or Tl can be too wide as well as too narrow."]}, "run_times": {"this_property": ["Our DFT code, r²SCAN single point with electric field gradients (11 atoms, 200 k-points, 800 eV cutoff): 72 s on 4 vCPUs (AMD EPYC).", "Our DFT code, r²SCAN single point (11 atoms, 200 k-points): 30 s on 4 vCPUs (AMD EPYC).", "Together these used 6.8 vCPU-minutes."]}}